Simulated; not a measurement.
{"material": "amorphous SiO₂/largely crystalline HfO₂ with an oxide layer of 75% Li and 25% Dy", "family": "dipole layers between amorphous silica and largely crystalline hafnia", "design": {"dopant": "Li", "codopant": "Dy", "share": 25}, "added_cations_1e14_per_cm2": {"Dy": 1.81, "Li": 5.44}, "method": "Learned potentials made this structure. NEP89 quenched the two films, and PET-MAD relaxed them, and then, with every mass set to 25 u, melted the middle of the stack at 5000 K, held it at 3200 K for 4.5 ps, cooled it to 1400 K in 9 ps and then to 100 K, and relaxed it. r²SCAN in our DFT code at 500 eV (PAW, Γ point, dipole correction) then relaxed it for up to 12 steps, towards 0.12 eV/Å. Atoms tagged 0 stayed where the potentials put them, and those tagged 2 moved as one body. The undoped stacks' and crystalline oxides' values were calculated beforehand in our DFT code, with the same PAW files. A threshold shift is the vacuum step of a blank, which is the same stack with a layer of HfO₂, less this stack's. The learned potential is poor for open 4f shells, so it melted Y in place of Dy, and only the DFT relaxation tells the two apart. There Dy is trivalent, with its 4f electrons held in the core, so their levels are left out of the gap.", "check_against_measurements": "This method missed its check: for six elements, differences between mean shifts were 0.32 V off, where 0.25 was allowed and predicting no change gives 0.44. That supports a large change's direction, and not its size. The other quantities are unchecked. Measured with Dy alone, in other stacks: about −0.25 V from a 1 nm cap, of which an unknown share reached the interface (Van Elshocht et al., Journal of Vacuum Science and Technology B 27, 209, 2009). No measured shift was compared for Li.", "limits": "There is no silicon channel, gate metal or fixed charge, and the layer was put at the interface by hand. The potentials have no explicit long-range electrostatics. PET-MAD's energies favour large dipoles more than r²SCAN's do, so it probably exaggerates differences between layers. The slab's free faces can set its gap. The melt's height is fixed by an assumed volume for each oxide, which the added thickness mostly repeats.", "note": "This is one small glass. Its step scatters from glass to glass by 0.6 to 1.2 V, depending on the layer, so only the mean of many is a prediction. A state's shares are as our DFT code divides it among the atoms, and another division would give other shares.", "caution": "Some of these results are doubtful; see the notes after them.", "zero_of_the_shifts": "The blank only adds HfO₂ to HfO₂, which should shift nothing, yet its vacuum step lies 0.26 ± 0.05 V from that of the stack with no layer, for an unknown cause. So the zero of these shifts is unsure by about that much, and those from the blank were mostly more negative than the measured ones.", "threshold_shift_of_all_cells_V": {"mean": -0.707, "standard_error": 0.075, "cells": 128, "mean_from_the_stack_with_no_layer": -0.443}, "r2SCAN": {"vacuum_step_hafnia_less_silica_eV": -0.928, "slab_gap_eV": 4.292, "highest_filled_state_shares": {"O": 0.92, "Si": 0.0, "Hf": 0.04, "Dy": 0.01, "Li": 0.02}, "lowest_empty_state_shares": {"O": 0.4, "Si": 0.0, "Hf": 0.6, "Dy": 0.0, "Li": 0.0}, "threshold_shift_V": -0.411, "largest_force_left_eV_per_angstrom": 0.083, "dopants": {"Dy": {"effective_coordination_number": 4.65, "oxygen_bond_angstrom": 2.236, "share_of_its_oxygens_on_Si": 0.33, "share_of_its_oxygens_on_Hf": 0.67}, "Li": {"effective_coordination_number": 2.74, "oxygen_bond_angstrom": 1.93, "share_of_its_oxygens_on_Si": 0.62, "share_of_its_oxygens_on_Hf": 0.44}}, "Si_O_Si_bridges": 41, "oxygens_on_one_Si": 14, "O_O_bonds": 0}, "structure_from_the_learned_potentials": {"cell_angstrom": [10.5, 10.5, 28.0], "elements": "O Si O O O O Si O O O Si O O O Si O O Si O Si O Si O O O Si O Si Si O Si Si O O O O Si O O O O O Si O O O O O Si Si Si Si O O O O O O O O Si O O Si Si Si O O Si O Si O Hf O O O Hf Hf Hf O O O Hf Hf O O O Hf Hf O O Hf O O O O Hf O O Hf Hf Hf O O O O O O Hf O Hf O O O O O Hf O Hf Hf O Hf O Hf O O O O O O Hf O Hf O O O O O Hf Hf O O O O Dy Li Dy Li Li Li Li O O O O O O Li", "tags": "10101111011001011011101010001011110111000010000100101010010000010110110022222221112212211212111112211222112221112121212121212121221122121211121111111111111111", "positions_angstrom": [[7.386, 7.492, 15.275], [9.276, 6.598, 8.895], [1.439, 10.147, 10.417], [2.996, 5.014, 5.178], [9.07, 3.062, 10.239], [8.718, 8.101, 12.261], [1.724, 2.737, 14.304], [9.313, 0.457, 10.209], [1.563, 6.036, 6.909], [8.76, 6.293, 10.368], [0.196, 0.46, 11.067], [9.256, 2.443, 7.463], [2.486, 1.594, 8.903], [9.452, 9.0, 14.585], [8.118, 1.306, 7.352], [7.692, 10.422, 13.22], [3.808, 6.232, 11.899], [5.619, 5.34, 8.449], [3.727, 0.868, 11.16], [2.831, 0.37, 9.925], [9.389, 8.007, 16.98], [3.418, 9.474, 7.432], [5.424, 1.077, 13.192], [8.483, 7.932, 8.377], [7.494, 9.83, 16.403], [4.455, 5.193, 5.881], [5.246, 6.572, 5.519], [1.819, 4.564, 6.246], [8.402, 8.62, 15.805], [4.248, 5.209, 7.539], [3.834, 0.738, 12.785], [0.223, 3.366, 10.37], [0.142, 2.928, 13.898], [0.896, 4.613, 11.083], [0.328, 7.123, 8.842], [6.577, 6.588, 11.886], [9.008, 9.468, 13.074], [2.73, 1.748, 13.445], [0.644, 3.569, 8.75], [4.739, 2.2, 7.595], [10.146, 8.079, 6.468], [4.772, 8.794, 6.857], [8.203, 6.585, 11.878], [6.522, 4.073, 7.93], [7.016, 1.912, 6.318], [3.622, 9.763, 9.035], [6.17, 6.789, 7.977], [7.091, 1.599, 11.249], [5.922, 2.996, 6.839], [5.887, 7.631, 6.604], [8.204, 1.666, 10.105], [8.675, 8.676, 6.951], [10.292, 10.257, 12.477], [8.685, 10.321, 7.0], [0.73, 1.989, 11.105], [0.257, 4.085, 6.143], [2.465, 3.141, 6.767], [8.861, 5.462, 12.817], [2.119, 8.528, 7.285], [7.323, 1.287, 8.766], [10.026, 3.853, 7.596], [3.101, 0.407, 6.699], [5.366, 3.873, 5.579], [5.26, 5.626, 11.641], [0.922, 7.451, 7.348], [7.0, 1.415, 12.841], [5.318, 2.946, 15.157], [9.201, 5.213, 7.996], [5.692, 4.286, 14.329], [5.391, 5.19, 10.037], [3.167, 1.871, 7.447], [7.318, 8.254, 6.114], [9.628, 2.402, 21.292], [8.273, 9.406, 22.753], [3.023, 5.902, 22.762], [8.273, 5.901, 22.754], [9.641, 5.901, 21.285], [6.972, 4.149, 22.392], [9.641, 9.403, 21.284], [8.135, 5.806, 17.384], [6.977, 9.602, 18.893], [9.487, 9.347, 19.213], [1.726, 7.651, 22.392], [6.978, 7.652, 22.384], [9.208, 3.642, 16.72], [8.215, 0.666, 20.802], [5.823, 2.404, 22.82], [0.254, 2.337, 17.255], [9.075, 4.128, 14.268], [2.965, 4.144, 20.811], [7.781, 2.565, 13.619], [1.718, 0.654, 22.4], [9.519, 6.065, 19.218], [4.172, 9.324, 19.155], [3.599, 5.862, 19.147], [4.884, 5.571, 15.028], [5.533, 9.262, 17.408], [0.571, 2.402, 22.822], [5.494, 4.15, 21.008], [5.154, 2.712, 17.134], [2.698, 4.017, 18.757], [4.389, 5.902, 21.29], [0.245, 4.149, 21.009], [5.833, 5.907, 22.812], [1.668, 2.058, 18.677], [9.358, 2.428, 19.128], [2.977, 7.654, 20.808], [5.493, 0.656, 21.008], [4.377, 2.403, 21.299], [4.166, 2.497, 19.14], [3.058, 0.602, 18.689], [5.024, 9.366, 15.507], [5.834, 9.4, 22.814], [6.139, 4.436, 17.69], [5.504, 7.654, 20.996], [9.798, 0.619, 17.226], [6.972, 0.655, 22.391], [7.016, 2.097, 18.01], [4.388, 9.404, 21.292], [8.193, 7.744, 18.75], [3.014, 2.405, 22.78], [2.85, 7.673, 18.573], [8.216, 4.143, 20.803], [7.991, 3.904, 18.393], [0.582, 5.906, 22.816], [4.498, 0.719, 17.284], [3.022, 9.405, 22.764], [0.948, 4.34, 17.798], [0.245, 0.656, 21.009], [2.964, 0.666, 20.813], [6.374, 6.136, 16.371], [6.342, 7.437, 17.942], [1.72, 4.149, 22.398], [8.265, 2.404, 22.771], [2.039, 9.643, 17.717], [0.256, 7.653, 20.999], [3.577, 3.992, 17.013], [8.228, 7.654, 20.798], [8.321, 0.566, 18.588], [10.212, 5.82, 17.166], [1.616, 2.061, 15.801], [0.581, 9.399, 22.815], [5.497, 4.349, 12.707], [10.32, 5.601, 15.202], [2.747, 5.756, 15.631], [0.151, 9.448, 17.686], [2.938, 9.29, 15.381], [3.295, 7.83, 12.824], [2.366, 4.891, 12.373], [0.309, 7.216, 14.3], [6.294, 10.173, 14.629], [2.379, 4.214, 14.182], [3.976, 7.658, 16.962], [7.168, 4.752, 14.924], [1.431, 6.88, 17.415], [2.193, 7.504, 14.474], [3.441, 9.76, 13.264], [1.54, 5.81, 9.885]]}, "structure_after_r2SCAN": {"cell_angstrom": [10.5, 10.5, 28.0], "elements": "O Si O O O O Si O O O Si O O O Si O O Si O Si O Si O O O Si O Si Si O Si Si O O O O Si O O O O O Si O O O O O Si Si Si Si O O O O O O O O Si O O Si Si Si O O Si O Si O Hf O O O Hf Hf Hf O O O Hf Hf O O O Hf Hf O O Hf O O O O Hf O O Hf Hf Hf O O O O O O Hf O Hf O O O O O Hf O Hf Hf O Hf O Hf O O O O O O Hf O Hf O O O O O Hf Hf O O O O Dy Li Dy Li Li Li Li O O O O O O Li", "tags": "10101111011001011011101010001011110111000010000100101010010000010110110022222221112212211212111112211222112221112121212121212121221122121211121111111111111111", "positions_angstrom": [[7.219, 7.539, 15.149], [9.276, 6.598, 8.895], [1.4, 10.16, 10.385], [2.996, 5.014, 5.178], [9.045, 3.085, 10.227], [8.681, 8.097, 12.198], [1.601, 2.737, 14.234], [9.273, 0.481, 10.212], [1.563, 6.036, 6.909], [8.716, 6.281, 10.347], [0.166, 0.48, 11.048], [9.256, 2.443, 7.463], [2.486, 1.594, 8.903], [9.348, 9.012, 14.524], [8.118, 1.306, 7.352], [7.616, 10.403, 13.111], [3.719, 6.257, 11.79], [5.619, 5.34, 8.449], [3.69, 0.878, 11.14], [2.807, 0.365, 9.911], [9.209, 8.037, 16.889], [3.418, 9.474, 7.432], [5.342, 1.03, 13.162], [8.483, 7.932, 8.377], [7.327, 9.866, 16.263], [4.455, 5.193, 5.881], [5.246, 6.572, 5.519], [1.819, 4.564, 6.246], [8.244, 8.651, 15.7], [4.248, 5.209, 7.539], [3.742, 0.738, 12.761], [0.194, 3.388, 10.363], [0.017, 2.931, 13.837], [0.853, 4.642, 11.076], [0.328, 7.123, 8.842], [6.5, 6.616, 11.839], [8.947, 9.473, 13.005], [2.634, 1.76, 13.389], [0.644, 3.569, 8.75], [4.739, 2.2, 7.595], [10.146, 8.079, 6.468], [4.772, 8.794, 6.857], [8.129, 6.585, 11.843], [6.522, 4.073, 7.93], [7.016, 1.912, 6.318], [3.622, 9.763, 9.035], [6.17, 6.789, 7.977], [7.04, 1.665, 11.24], [5.922, 2.996, 6.839], [5.887, 7.631, 6.604], [8.17, 1.695, 10.11], [8.675, 8.676, 6.951], [10.254, 10.259, 12.452], [8.685, 10.321, 7.0], [0.701, 2.007, 11.092], [0.257, 4.085, 6.143], [2.465, 3.141, 6.767], [8.75, 5.467, 12.804], [2.119, 8.528, 7.285], [7.323, 1.287, 8.766], [10.026, 3.853, 7.596], [3.101, 0.407, 6.699], [5.366, 3.873, 5.579], [5.184, 5.652, 11.591], [0.922, 7.451, 7.348], [6.914, 1.408, 12.823], [5.167, 2.964, 15.067], [9.201, 5.213, 7.996], [5.538, 4.31, 14.259], [5.358, 5.179, 10.017], [3.167, 1.871, 7.447], [7.318, 8.254, 6.114], [9.436, 2.423, 21.18], [8.081, 9.427, 22.64], [2.83, 5.923, 22.65], [8.08, 5.922, 22.641], [9.448, 5.922, 21.173], [6.779, 4.17, 22.279], [9.448, 9.424, 21.171], [7.97, 5.848, 17.234], [6.819, 9.652, 18.759], [9.317, 9.374, 19.1], [1.534, 7.673, 22.28], [6.786, 7.674, 22.271], [9.048, 3.671, 16.582], [8.022, 0.687, 20.69], [5.631, 2.425, 22.708], [0.098, 2.374, 17.144], [8.943, 4.118, 14.265], [2.772, 4.165, 20.699], [7.677, 2.536, 13.643], [1.526, 0.675, 22.287], [9.304, 6.038, 19.103], [3.998, 9.352, 19.042], [3.429, 5.884, 19.037], [4.71, 5.592, 14.932], [5.37, 9.316, 17.292], [0.378, 2.423, 22.709], [5.301, 4.171, 20.895], [5.021, 2.735, 17.041], [2.54, 4.032, 18.644], [4.196, 5.923, 21.177], [0.052, 4.171, 20.897], [5.64, 5.928, 22.7], [1.503, 2.096, 18.57], [9.2, 2.474, 19.006], [2.785, 7.675, 20.695], [5.3, 0.677, 20.895], [4.184, 2.424, 21.186], [4.003, 2.518, 19.032], [2.892, 0.632, 18.569], [4.837, 9.359, 15.411], [5.642, 9.422, 22.701], [5.989, 4.475, 17.596], [5.311, 7.675, 20.883], [9.656, 0.653, 17.116], [6.779, 0.676, 22.278], [6.875, 2.141, 17.896], [4.196, 9.425, 21.179], [8.016, 7.78, 18.645], [2.822, 2.426, 22.668], [2.703, 7.698, 18.467], [8.023, 4.164, 20.691], [7.841, 3.971, 18.286], [0.389, 5.927, 22.704], [4.355, 0.748, 17.189], [2.83, 9.426, 22.651], [0.823, 4.391, 17.639], [0.052, 0.678, 20.896], [2.771, 0.687, 20.7], [6.197, 6.185, 16.27], [6.183, 7.487, 17.829], [1.528, 4.17, 22.286], [8.073, 2.425, 22.659], [1.892, 9.683, 17.576], [0.063, 7.674, 20.886], [3.443, 4.018, 16.92], [8.036, 7.675, 20.686], [8.168, 0.613, 18.468], [10.061, 5.88, 17.062], [1.491, 2.057, 15.725], [0.388, 9.42, 22.702], [5.379, 4.366, 12.637], [10.227, 5.616, 15.119], [2.564, 5.759, 15.572], [-0.015, 9.483, 17.564], [2.741, 9.268, 15.294], [3.187, 7.831, 12.764], [2.312, 4.898, 12.352], [0.173, 7.159, 14.113], [6.129, 9.953, 14.392], [2.26, 4.209, 14.12], [3.811, 7.634, 16.85], [7.007, 4.786, 14.843], [1.248, 6.955, 17.334], [2.046, 7.486, 14.353], [3.306, 9.763, 13.203], [1.599, 5.885, 9.976]]}, "notes_on_the_results": {"known_limit": "Where our DFT code holds a lanthanide's 4f shell in the core, it uses pslibrary's PAW files with an added f projector. That projector was set by agreement with VASP, so a repeat in VASP isn't wholly independent. "}, "run_times": ["melt and quench of 2 cells with the learned potential PET-MAD, 64 runs (158 atoms): 2,567 to 4,824 s each on 4 vCPUs (AMD EPYC, Intel Xeon).", "r²SCAN relaxation in our DFT code, 128 runs (158 atoms): 110 to 700 s each on 16 vCPUs (AMD EPYC, Intel Xeon).", "HSE06 single point in our DFT code, 4 runs (158 atoms): 462 to 659 s each on 16 vCPUs (AMD EPYC)."]}